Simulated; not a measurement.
{"step": "NH3* + Br* → NH2* + HBr*", "face": "W(110)", "about": "Part of a network of reactions for the thermal atomic layer deposition of W on itself. The slab was cut from the crystal at rev-vdW-DF2's lattice (a = 3.172 Å), and is 6.7 Å thick, with its lowest 50% of atoms held. In rev-vdW-DF2's tests of this slab with Cl, CO and an adatom, a finer k-mesh than the energies' moved an energy of adsorption by up to 0.04 eV (2.1%), a wider cell (where the site was the same) by 0.010 eV (0.5%), and more held layers by 0.02 eV (0.8%), where the percentages are of those energies' mean size.", "method": "Plane-wave PAW DFT in our DFT code. rev-vdW-DF2 made the structures and vibrations, from starts that learned potentials proposed, and r²SCAN+rVV10, optB88-vdW and RPBE are single points on those structures. optB88-vdW is close kin to rev-vdW-DF2, so their agreement shows little, and RPBE has no dispersion, so it binds large fragments too weakly. A star marks what is adsorbed. Each fragment is alone in its cell on a clean face, where a film that grows is crowded and rough. Energies are electronic, with no zero-point energy unless they say so. The slab is W64, with its lowest 32 atoms held, in a cell of 1.14 nm² by 22.5 Å, with a dipole correction. Its k-mesh is 3×3 for structures and 3×3 for energies, which are extrapolated from a Gaussian smearing of 0.2 eV. Each energy had a search for lower electronic states. rev-vdW-DF2's also tested for a magnet, and the other methods have spin only where it found one. Wavenumbers are with the slab held still, so by the reduced mass the stretch of a bond to one of its atoms is too low, by up to about half where that atom is much the lighter. Reactants and products are each at their lowest found, and apart, from runs that aren't among those timed here. Atoms count as bonded within 1.22 times the sum of their covalent radii plus 0.1 Å, and hollows of different stacking aren't told apart.", "search": "The learned potential PET-MAD began 18 scans and 40 guesses with the bonds half made, and refined the lowest, which it also tried at 24 other places. Another learned potential climbed from 32 copies of the lowest tops. DFT tried 2 of the lowest paths, and a lower one may exist. Moves between sites and conformers are taken to be faster than the step. One calculator jumped between all these structures, which is the likely cause of any warning on its trajectory's energy.", "known_errors": ["Against 15 barriers of small molecules on Ru, Rh, Ir and NiAl, derived from measurements (three are those of functionals that match molecular beams, one of them RPBE), the mean absolute error was 0.41 eV (46% of the mean size) in rev-vdW-DF2, 0.50 (55%) in r²SCAN+rVV10, 0.35 (39%) in optB88-vdW and 0.16 (18%) in RPBE. On average rev-vdW-DF2 put the 7 from the gas 0.56 eV (77%) too low, the 5 splittings on the surface 0.29 eV (31%) too low and the 3 recombinations 0.28 eV (22%) too high. In rev-vdW-DF2, 29 differences between them of over 0.2 eV (0.87 on average) were 58% off, and 86% had the right sign. So rev-vdW-DF2 missed our pass mark (0.2 eV and 25%, with differences under 50% off and 85% right in sign). RPBE met it. Trends between faces are barely tested. No measured case had a halogen, a precursor or a large ligand, or was on Mo or a silicide.", "A random 162 steps were searched again on PET-MAD alone, about three times as hard and from another seed. In rev-vdW-DF2 its top was over 0.1 eV lower (about 14% of a typical barrier) in 24, and that much higher in 11. Only 10 of the lower ones were converged saddles that lead to the products, and those were at most 0.5 eV lower.", "As a test of the program alone, VASP made r²SCAN+rVV10 single points on the same structures for 1099 steps of smaller fragments without spin. Its barriers differed from our DFT code's by a mean 0.004 eV (0.6% of their mean size), and by at most 0.03."], "outcome": "The top is a saddle that was converged on DFT's forces, with a negative curvature along its mode. DFT relaxations from its two sides gave the structures before and after it. Those could stop at 0.05 eV/Å, so either may be a shelf and no true minimum.", "top_above_the_reactants_eV": {"rev-vdW-DF2": 1.85, "r²SCAN+rVV10": 2.01, "optB88-vdW": 1.87, "RPBE": 1.99, "range": "0.16 eV, 8% of their mean size (0.16 eV without RPBE)"}, "reaction_energy_eV": {"rev-vdW-DF2": 1.63, "r²SCAN+rVV10": 1.79, "optB88-vdW": 1.6, "RPBE": 1.62, "range": "0.19 eV, 11% of their mean size (0.19 eV without RPBE)", "signs": "agree"}, "rates": {"about": "By transition-state theory, at kT/h over the highest in free energy of the top and the two sides, with no tunnelling, diffusion or count of equivalent paths. Where two fragments meet, a constant is per site, and is to be multiplied by both coverages. The adsorbate's atoms vibrate harmonically on a rigid slab, with imaginary modes and those under 50 cm⁻¹ raised to that, which understates the entropy of what is loosely bound.", "°C": [200, 300, 400], "forward": {"rev-vdW-DF2_zero_point_change_to_the_top_eV": -0.2, "rev-vdW-DF2_prefactor_over_the_top_at_300_°C_per_s": "1.4e+12", "log10_rate_constant_per_s": {"rev-vdW-DF2": [-5.5, -2.4, -0.2], "r²SCAN+rVV10": [-7.2, -3.8, -1.4], "optB88-vdW": [-5.7, -2.6, -0.4], "RPBE": [-7.0, -3.7, -1.3], "range": [1.7, 1.4, 1.2], "range_without_RPBE": [1.7, 1.4, 1.2]}}, "backward": {"rev-vdW-DF2_zero_point_change_to_the_top_eV": -0.05, "rev-vdW-DF2_prefactor_over_the_top_at_300_°C_per_s": "1.2e+12", "log10_rate_constant_per_s": {"rev-vdW-DF2": [10.2, 10.5, 10.8], "r²SCAN+rVV10": [10.3, 10.6, 10.8], "optB88-vdW": [9.8, 10.2, 10.4], "RPBE": [8.7, 9.3, 9.7], "range": [1.6, 1.3, 1.1], "range_without_RPBE": [0.5, 0.4, 0.4]}}}, "in_rev-vdW-DF2": {"apart": {"NH3*": "N to 1 W", "Br*": "Br to 3 W", "HBr*": "Br to 1 W", "NH2*": "N to 2 W"}, "along_the_path": {"before": {"eV_against_the_top_on_the_structures_mesh": -1.81, "parting_N1–H3_Å": 1.02, "forming_H3–Br5_Å": 3.5, "bonded": "N to 1 W; Br to 3 W"}, "top": {"eV_against_the_top_on_the_structures_mesh": 0.0, "parting_N1–H3_Å": 1.83, "forming_H3–Br5_Å": 1.58, "bonded": "N to 2 W; Br to 2 W"}, "after": {"eV_against_the_top_on_the_structures_mesh": -0.15, "parting_N1–H3_Å": 3.25, "forming_H3–Br5_Å": 1.52, "bonded": "N to 2 W; Br to 2 W"}}, "at_the_top": {"bonds_to_the_slab_Å": {"N1–W(s)": [2.24, 2.27], "Br5–W(s)": [2.8, 2.97]}, "own_bonds_Å": {"N1–H2": 1.03, "N1–H4": 1.02, "H3–Br5": 1.58}, "bader_charge_e": -0.55, "bader_charges_e": {"N1": -1.21, "H2": 0.36, "H3": 0.21, "H4": 0.36, "Br5": -0.27}, "work_function_eV": {"clean": 5.02, "with_it": 4.32}, "d_band_centre_of_the_bonded_atoms_when_clean_eV": 0.0, "largest_move_of_a_slab_atom_Å": 0.09, "wavenumbers_cm-1": "170i 37 78 126 189 368 443 534 647 740 832 1232 1478 3293 3392", "structure_Å": "N1 0.00 0.00 1.85; H2 -0.27 0.83 2.40; H3 1.72 0.45 2.29; H4 -0.04 -0.83 2.45; Br5 3.21 0.93 2.51; W(s) 1.28 -0.10 0.01; W(s) -1.43 -0.03 0.09; W(s) 4.06 -0.08 0.04; W(s) 3.12 2.54 0.02"}}, "run_times": ["a search for a fragment's poses with the learned potential PET-MAD (68 atoms): 74 s on 16 vCPUs (Intel Xeon).", "a search for a step's saddles with the learned potential PET-MAD (69 atoms): 454 s on 16 vCPUs (Intel Xeon).", "rev-vdW-DF2 search for a saddle and its ends in our DFT code, with the learned potential PET-MAD choosing the steps, 2 runs (69 atoms): 881 to 12,914 s each on 16 vCPUs (AMD EPYC, Intel Xeon).", "rev-vdW-DF2 relaxation of a slab in our DFT code (64 atoms): 78 s on 16 vCPUs (Intel Xeon).", "rev-vdW-DF2 single point on a slab in our DFT code, with a search for lower electronic states, 3 runs (64 to 69 atoms): 35 to 407 s each on 16 vCPUs (AMD EPYC, Intel Xeon).", "r²SCAN+rVV10 single point on a slab in our DFT code, with a search for lower electronic states, 2 runs (64 to 69 atoms): 196 to 222 s each on 16 vCPUs (Intel Xeon).", "optB88-vdW single point on a slab in our DFT code, with a search for lower electronic states, 2 runs (64 to 69 atoms): 51 to 75 s each on 16 vCPUs (AMD EPYC).", "RPBE single point on a slab in our DFT code, with a search for lower electronic states, 2 runs (64 to 69 atoms): 36 to 38 s each on 16 vCPUs (AMD EPYC, Intel Xeon).", "searches for saddles and their ends with a learned potential, and not DFT (69 atoms): 12 s on one shared H100.", "rev-vdW-DF2 force constants of an adsorbate by finite differences in our DFT code (69 atoms): 775 s on 16 vCPUs (AMD EPYC)."]}